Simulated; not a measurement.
{"material": "Ir₂Si on F-terminated diamond(001)", "family": "contacts to diamond", "design": {"semiconductor": "diamond", "face": "(001)", "contact": "Ir2Si", "termination": "F"}, "name": "Ir₂Si on F-terminated diamond(001)", "semiconductor": "diamond", "semiconductor_face": "(001)", "contact": "Ir2Si", "contact_structure": "Co₂Si type", "contact_space_group": "Pnma", "spin": "none, so any magnetic order is left out", "terminating_element": "F", "segregated_element": null, "method": "Periodic cells of alternating semiconductor and contact, each with two interfaces and its own orientation of the contact, which takes the strain. The learned potential PET-MAD chose each cell's endings and arrangement. Our DFT code then relaxed all but the semiconductor's middle in r²SCAN (PAW, 480 eV). A barrier joins r²SCAN's Fermi level to the bulk's HSE06 band edges through the electrostatic potential in that middle, with spin–orbit coupling in the valence edge. It and the interface energy are means of the cell's two interfaces. The interface energy is against the bulk semiconductor and the strained contact, whose strain energy is the learned potential's, at the chemical potentials given, which are in the middle of any range that is left free, and against the pure element for any added atoms. That with no reservoir has each cell at the potentials that favour it least, of those that the two crystals allow. A relaxation has settled once its forces are under 0.12 eV/Å and the next step promises under 0.03 eV, or once they are under 0.35 eV/Å and two steps have gained under 0.03 eV.", "check_against_measurements": {"summary": "This method failed its comparison with measurements on such contacts. Against published hole barriers of 38 contacts on bare or terminated diamond, it was 0.62 eV off (root mean square), and 0.31 eV too high on average. The difference between two contacts or terminations was 0.66 eV off, which ties with the 0.67 eV of predicting none. Compounds and interface energies are unchecked. That comparison came before terminated faces were made to keep their order, and a rerun of most of those cases was no better. The calculated gap is 5.30 eV, against a measured 5.47 (as quoted by Baumann and Nemanich, Journal of Applied Physics 83, 2072, 1998). So these values are this method's, and aren't known to be a real contact's.", "properties": {}}, "notes": ["the interface energy includes the added atoms' binding, against their own gas or crystal, so it can be negative", "every interface is clean and at 0 K; the search lets the outer 3 to 4 Å of each crystal mix, which for a reactive metal can take up most or all of the contact, as that may be only 11 Å thick", "the search is short and can miss the lowest arrangement, and the barriers have no image lowering or band bending", "the k-mesh is shifted to leave out the zone's centre, so states at a band's very edge aren't sampled; a negative barrier means that the Fermi level lies in the band, and its size is rough", "VASP supplied the band edges' small steps from the k-mesh to the true extrema, and the spin–orbit shift", "each face has one terminating atom for each of its outer atoms, and the search favoured arrangements that keep that layer on it under the contact"], "electron_barrier_eV": 1.95, "hole_barrier_eV": 3.35, "hse06_band_gap_eV": 5.3, "interface_energy_J_per_m2": -2.21, "interface_energy_with_no_reservoir_J_per_m2": -1.97, "values_are": "means over the cells", "cells_without_a_result": 0, "barrier_standard_error_eV": 0.31, "barrier_standard_error_is": "from these cells' scatter", "chemical_potentials_against_the_elements_eV": {"C": 0.0, "Ir": -0.37, "Si": -0.74}, "cells": [{"contact_face": "(001)", "contact_strains_percent": [-4.7, -5.2], "area_angstrom2": 38.0, "formula": "C120F12Ir34Si20", "electron_barrier_eV": 1.64, "hole_barrier_eV": 3.66, "interface_energy_J_per_m2": -2.46, "rough_electron_barriers_at_the_semiconductors_upper_and_lower_faces_from_the_field_in_its_middle_eV": [1.44, 1.84], "k_mesh": [6, 4, 1], "largest_force_eV_per_angstrom": 0.279, "relaxation_settled": true, "thickest_mixed_layer_angstrom": 0.0, "contact_atoms": 54, "contact_atoms_over_3.6_angstrom_from_the_semiconductors": 54, "structure_from_the_learned_potential": {"lattice_angstrom": [[5.035, 0.0, 0.0], [0.0, 7.553, 0.0], [2.316, 2.406, 42.998]], "species": ["Ir", "Ir", "Ir", "Ir", "Si", "Ir", "Ir", "Si", "Ir", "Ir", "Si", "Si", "F", "F", "F", "F", "F", "F", "C", "C", "C", "C", "C", "C", "C", "C", "C", "C", "C", "C", "C", "C", "C", "C", "C", "C", "C", "C", "C", "C", "C", "C", "C", "C", "C", "C", "C", "C", "C", "C", "C", "C", "C", "C", "C", "C", "C", "C", "C", "C", "C", "C", "C", "C", "C", "C", "C", "C", "C", "C", "C", "C", "C", "C", "C", "C", "C", "C", "C", "C", "C", "C", "C", "C", "C", "C", "C", "C", "C", "C", "C", "C", "C", "C", "C", "C", "C", "C", "C", "C", "C", "C", "C", "C", "C", "C", "C", "C", "C", "C", "C", "C", "C", "C", "C", "C", "C", "C", "C", "C", "C", "C", "C", "C", "C", "C", "C", "C", "C", "C", "C", "C", "C", "C", "C", "C", "C", "C", "F", "F", "F", "F", "F", "F", "Si", "Si", "Ir", "Ir", "Si", "Si", "Ir", "Ir", "Ir", "Ir", "Si", "Si", "Ir", "Ir", "Ir", "Ir", "Si", "Si", "Ir", "Ir", "Ir", "Ir", "Si", "Si", "Ir", "Ir", "Ir", "Ir", "Si", "Si", "Ir", "Ir", "Ir", "Ir", "Si", "Si", "Ir", "Ir", "Ir", "Ir", "Si", "Si"], "cartesian_positions_angstrom": [[4.196, 4.427, -16.339], [4.193, 0.764, -16.337], [1.688, 4.318, -15.563], [1.685, 0.869, -15.563], [0.533, 6.368, -14.968], [3.181, 6.369, -14.542], [3.408, 2.593, -14.255], [0.804, 2.591, -14.077], [0.035, 0.479, -13.37], [0.036, 4.701, -13.371], [2.51, 0.672, -13.178], [2.512, 4.516, -13.173], [1.251, 3.767, -10.09], [3.801, 3.783, -10.096], [3.798, 6.31, -10.099], [3.792, 1.256, -10.1], [1.25, 6.307, -10.107], [1.246, 1.268, -10.097], [1.712, 3.778, -8.82], [3.332, 1.256, -8.822], [3.329, 6.295, -8.824], [3.332, 3.778, -8.823], [1.707, 6.297, -8.828], [1.711, 1.269, -8.82], [3.704, 5.037, -8.022], [3.699, -0.0, -8.017], [1.346, 5.038, -8.022], [1.34, 2.526, -8.015], [3.694, 2.519, -8.02], [1.342, 7.558, -8.026], [5.044, 5.035, -7.208], [5.041, 7.554, -7.205], [5.032, 2.516, -7.207], [2.523, 5.039, -7.037], [2.516, 0.002, -7.037], [2.519, 2.521, -7.031], [5.041, 6.293, -6.28], [0.005, 3.777, -6.282], [5.033, 1.261, -6.278], [2.52, 6.296, -6.181], [2.518, 1.26, -6.18], [2.519, 3.781, -6.178], [1.25, 6.298, -5.339], [3.795, 3.775, -5.343], [1.246, 1.258, -5.339], [3.788, 1.261, -5.338], [1.247, 3.78, -5.335], [3.792, 6.291, -5.34], [1.246, 5.041, -4.448], [1.247, 0.001, -4.448], [1.247, 2.518, -4.449], [3.79, 5.03, -4.45], [3.788, 2.522, -4.448], [3.789, 7.552, -4.451], [2.518, 0.0, -3.561], [2.518, 2.518, -3.561], [2.518, 5.036, -3.561], [0.0, 0.0, -3.561], [0.0, 2.518, -3.561], [0.0, 5.036, -3.561], [2.518, 1.259, -2.67], [2.518, 3.777, -2.67], [2.518, 6.294, -2.67], [0.0, 1.259, -2.67], [0.0, 3.777, -2.67], [5.036, 6.294, -2.67], [3.777, 6.294, -1.78], [3.777, 1.259, -1.78], [3.777, 3.777, -1.78], [1.259, 6.294, -1.78], [1.259, 1.259, -1.78], [1.259, 3.777, -1.78], [3.777, 7.553, -0.89], [3.777, 2.518, -0.89], [3.777, 5.036, -0.89], [1.259, 7.553, -0.89], [1.259, 2.518, -0.89], [1.259, 5.036, -0.89], [0.0, 5.036, 0.0], [0.0, 0.0, 0.0], [0.0, 2.518, 0.0], [2.518, 5.036, 0.0], [2.518, 0.0, 0.0], [2.518, 2.518, 0.0], [0.0, 6.294, 0.89], [0.0, 1.259, 0.89], [0.0, 3.777, 0.89], [2.518, 6.294, 0.89], [2.518, 1.259, 0.89], [2.518, 3.777, 0.89], [1.259, 3.777, 1.78], [1.259, 6.294, 1.78], [1.259, 1.259, 1.78], [3.777, 3.777, 1.78], [3.777, 6.294, 1.78], [3.777, 1.259, 1.78], [1.259, 5.036, 2.67], [1.259, 7.553, 2.67], [1.259, 2.518, 2.67], [3.777, 5.036, 2.67], [3.777, 7.553, 2.67], [3.777, 2.518, 2.67], [2.518, 2.518, 3.561], [2.518, 5.036, 3.561], [2.518, 0.0, 3.561], [5.036, 2.518, 3.561], [5.036, 5.036, 3.561], [5.036, 0.0, 3.561], [0.009, 3.777, 4.45], [2.51, 1.258, 4.451], [0.01, 6.294, 4.447], [2.507, 6.295, 4.449], [0.012, 1.259, 4.448], [2.503, 3.776, 4.45], [3.78, 1.26, 5.294], [3.774, 3.777, 5.29], [3.778, 6.292, 5.289], [1.258, 1.26, 5.39], [1.256, 6.297, 5.385], [1.254, 3.773, 5.392], [3.777, 2.521, 6.15], [3.774, 5.036, 6.151], [3.782, 7.553, 6.147], [1.261, 0.001, 6.315], [1.25, 5.037, 6.312], [1.253, 2.515, 6.319], [2.6, 7.548, 7.124], [2.592, 2.515, 7.125], [2.589, 5.034, 7.126], [4.952, 2.52, 7.142], [4.95, 5.037, 7.141], [4.956, 7.554, 7.143], [2.96, 1.256, 7.917], [2.958, 3.774, 7.921], [2.963, 6.29, 7.922], [4.574, 1.261, 7.938], [4.575, 3.778, 7.939], [4.579, 6.294, 7.94], [2.486, 6.3, 9.197], [2.475, 3.767, 9.194], [2.476, 1.252, 9.196], [5.016, 1.272, 9.225], [5.025, 6.292, 9.228], [5.018, 3.786, 9.225], [2.679, 5.005, 11.865], [2.652, 1.228, 11.888], [2.318, 3.121, 12.969], [2.319, 6.886, 12.969], [5.099, 3.118, 13.38], [5.099, 6.892, 13.38], [3.953, 5.004, 14.051], [3.954, 1.228, 14.046], [1.422, 1.228, 14.825], [1.42, 5.005, 14.828], [2.452, 6.894, 15.778], [2.453, 3.115, 15.777], [4.8, 6.898, 15.931], [4.8, 3.108, 15.931], [3.1, 1.227, 17.178], [3.106, 5.003, 17.171], [0.409, 1.228, 17.38], [0.417, 5.004, 17.342], [1.461, 6.884, 18.249], [1.461, 3.123, 18.248], [3.982, 6.886, 19.064], [3.982, 3.119, 19.064], [2.927, 1.226, 19.936], [2.92, 5.002, 19.942], [0.588, 1.226, 20.128], [0.58, 5.001, 20.157], [2.301, 6.894, 21.371], [2.301, 3.109, 21.372], [4.99, 6.888, 21.563], [4.99, 3.116, 21.565], [3.943, 1.224, 22.442], [3.926, 5.002, 22.47], [1.426, 1.225, 23.25], [1.399, 5.004, 23.234], [2.477, 6.902, 24.116], [2.479, 3.103, 24.111], [4.826, 6.921, 24.35], [4.828, 3.084, 24.348], [3.129, 1.227, 25.603], [3.082, 4.999, 25.468], [0.46, 1.226, 25.791], [0.377, 5.002, 25.722]]}, "structure_relaxed_in_r2scan": {"lattice_angstrom": [[5.035, 0.0, 0.0], [0.0, 7.553, 0.0], [2.328, 2.406, 43.381]], "species": ["Ir", "Ir", "Ir", "Ir", "Si", "Ir", "Ir", "Si", "Ir", "Ir", "Si", "Si", "F", "F", "F", "F", "F", "F", "C", "C", "C", "C", "C", "C", "C", "C", "C", "C", "C", "C", "C", "C", "C", "C", "C", "C", "C", "C", "C", "C", "C", "C", "C", "C", "C", "C", "C", "C", "C", "C", "C", "C", "C", "C", "C", "C", "C", "C", "C", "C", "C", "C", "C", "C", "C", "C", "C", "C", "C", "C", "C", "C", "C", "C", "C", "C", "C", "C", "C", "C", "C", "C", "C", "C", "C", "C", "C", "C", "C", "C", "C", "C", "C", "C", "C", "C", "C", "C", "C", "C", "C", "C", "C", "C", "C", "C", "C", "C", "C", "C", "C", "C", "C", "C", "C", "C", "C", "C", "C", "C", "C", "C", "C", "C", "C", "C", "C", "C", "C", "C", "C", "C", "C", "C", "C", "C", "C", "C", "F", "F", "F", "F", "F", "F", "Si", "Si", "Ir", "Ir", "Si", "Si", "Ir", "Ir", "Ir", "Ir", "Si", "Si", "Ir", "Ir", "Ir", "Ir", "Si", "Si", "Ir", "Ir", "Ir", "Ir", "Si", "Si", "Ir", "Ir", "Ir", "Ir", "Si", "Si", "Ir", "Ir", "Ir", "Ir", "Si", "Si", "Ir", "Ir", "Ir", "Ir", "Si", "Si"], "cartesian_positions_angstrom": [[4.2, 4.396, -16.496], [4.201, 0.803, -16.495], [1.678, 4.262, -15.713], [1.678, 0.937, -15.713], [0.576, 6.376, -15.17], [3.171, 6.376, -14.689], [3.387, 2.6, -14.358], [0.803, 2.6, -14.108], [0.017, 0.468, -13.569], [0.018, 4.731, -13.567], [2.486, 0.67, -13.331], [2.486, 4.529, -13.329], [1.25, 3.765, -10.086], [3.784, 3.768, -10.097], [3.775, 6.294, -10.097], [3.78, 1.253, -10.096], [1.249, 6.302, -10.105], [1.254, 1.245, -10.097], [1.705, 3.77, -8.82], [3.329, 1.254, -8.827], [3.325, 6.287, -8.826], [3.329, 3.772, -8.83], [1.699, 6.292, -8.834], [1.704, 1.25, -8.826], [3.7, 5.027, -8.022], [3.696, -0.006, -8.022], [1.336, 5.034, -8.022], [1.336, 2.508, -8.02], [3.699, 2.514, -8.024], [1.332, 7.547, -8.018], [5.036, 5.033, -7.212], [5.031, 7.553, -7.208], [5.035, 2.517, -7.212], [2.518, 5.031, -7.04], [2.515, -0.005, -7.037], [2.519, 2.511, -7.039], [5.034, 6.292, -6.286], [-0.002, 3.775, -6.285], [5.035, 1.259, -6.283], [2.515, 6.288, -6.182], [2.515, 1.255, -6.179], [2.518, 3.771, -6.186], [1.243, 6.29, -5.341], [3.788, 3.774, -5.342], [1.242, 1.258, -5.337], [3.789, 1.257, -5.34], [1.246, 3.775, -5.342], [3.789, 6.292, -5.341], [1.246, 5.033, -4.452], [1.244, -0.004, -4.452], [1.248, 2.518, -4.45], [3.79, 5.032, -4.452], [3.788, 2.516, -4.451], [3.791, 7.551, -4.452], [2.518, 0.0, -3.561], [2.518, 2.518, -3.561], [2.518, 5.036, -3.561], [0.0, 0.0, -3.561], [0.0, 2.518, -3.561], [0.0, 5.036, -3.561], [2.518, 1.259, -2.67], [2.518, 3.777, -2.67], [2.518, 6.294, -2.67], [0.0, 1.259, -2.67], [0.0, 3.777, -2.67], [5.036, 6.294, -2.67], [3.777, 6.294, -1.78], [3.777, 1.259, -1.78], [3.777, 3.777, -1.78], [1.259, 6.294, -1.78], [1.259, 1.259, -1.78], [1.259, 3.777, -1.78], [3.777, 7.553, -0.89], [3.777, 2.518, -0.89], [3.777, 5.036, -0.89], [1.259, 7.553, -0.89], [1.259, 2.518, -0.89], [1.259, 5.036, -0.89], [0.0, 5.036, 0.0], [0.0, 0.0, 0.0], [0.0, 2.518, 0.0], [2.518, 5.036, 0.0], [2.518, 0.0, 0.0], [2.518, 2.518, 0.0], [0.0, 6.294, 0.89], [0.0, 1.259, 0.89], [0.0, 3.777, 0.89], [2.518, 6.294, 0.89], [2.518, 1.259, 0.89], [2.518, 3.777, 0.89], [1.259, 3.777, 1.78], [1.259, 6.294, 1.78], [1.259, 1.259, 1.78], [3.777, 3.777, 1.78], [3.777, 6.294, 1.78], [3.777, 1.259, 1.78], [1.259, 5.036, 2.67], [1.259, 7.553, 2.67], [1.259, 2.518, 2.67], [3.777, 5.036, 2.67], [3.777, 7.553, 2.67], [3.777, 2.518, 2.67], [2.518, 2.518, 3.561], [2.518, 5.036, 3.561], [2.518, 0.0, 3.561], [5.036, 2.518, 3.561], [5.036, 5.036, 3.561], [5.036, 0.0, 3.561], [0.012, 3.777, 4.45], [2.509, 1.259, 4.452], [0.013, 6.294, 4.449], [2.511, 6.294, 4.451], [0.012, 1.259, 4.45], [2.509, 3.777, 4.452], [3.78, 1.255, 5.294], [3.78, 3.775, 5.294], [3.781, 6.297, 5.292], [1.259, 1.257, 5.392], [1.26, 6.296, 5.392], [1.258, 3.774, 5.392], [3.782, 2.515, 6.147], [3.78, 5.037, 6.145], [3.777, 7.551, 6.152], [1.254, 0.0, 6.319], [1.26, 5.036, 6.314], [1.262, 2.517, 6.316], [2.59, 7.549, 7.128], [2.598, 2.519, 7.124], [2.596, 5.032, 7.127], [4.963, 2.52, 7.132], [4.96, 5.027, 7.133], [4.958, 7.549, 7.139], [2.961, 1.258, 7.92], [2.962, 3.775, 7.933], [2.96, 6.292, 7.932], [4.583, 1.262, 7.936], [4.586, 3.772, 7.947], [4.585, 6.286, 7.941], [2.484, 6.306, 9.192], [2.5, 3.761, 9.2], [2.485, 1.261, 9.181], [5.014, 1.26, 9.214], [5.023, 6.287, 9.217], [5.02, 3.772, 9.226], [2.574, 5.005, 12.092], [2.565, 1.228, 12.133], [2.306, 3.126, 13.172], [2.305, 6.884, 13.172], [5.107, 3.121, 13.594], [5.106, 6.889, 13.59], [3.975, 5.005, 14.296], [3.98, 1.228, 14.284], [1.433, 1.228, 15.048], [1.428, 5.005, 15.056], [2.502, 6.895, 15.945], [2.501, 3.115, 15.946], [4.843, 6.902, 16.203], [4.842, 3.108, 16.203], [3.077, 1.228, 17.39], [3.086, 5.005, 17.387], [0.372, 1.228, 17.662], [0.389, 5.005, 17.612], [1.458, 6.888, 18.5], [1.458, 3.122, 18.5], [3.978, 6.897, 19.263], [3.977, 3.113, 19.263], [2.903, 1.229, 20.137], [2.882, 5.005, 20.09], [0.563, 1.229, 20.388], [0.545, 5.005, 20.399], [2.332, 6.881, 21.563], [2.332, 3.129, 21.563], [5.026, 6.888, 21.833], [5.026, 3.122, 21.834], [3.955, 1.228, 22.686], [3.947, 5.005, 22.719], [1.443, 1.228, 23.434], [1.42, 5.006, 23.428], [2.501, 6.916, 24.325], [2.502, 3.094, 24.323], [4.868, 6.941, 24.587], [4.868, 3.07, 24.587], [3.104, 1.229, 25.785], [3.084, 5.005, 25.632], [0.404, 1.229, 26.159], [0.367, 5.005, 25.945]]}}, {"contact_face": "(010)", "contact_strains_percent": [-1.5, -4.7], "area_angstrom2": 38.0, "formula": "C120F12Ir32Si16", "electron_barrier_eV": 2.25, "hole_barrier_eV": 3.04, "interface_energy_J_per_m2": -1.95, "k_mesh": [6, 4, 1], "largest_force_eV_per_angstrom": 0.257, "relaxation_settled": true, "thickest_mixed_layer_angstrom": 0.0, "contact_atoms": 48, "contact_atoms_over_3.6_angstrom_from_the_semiconductors": 48, "structure_from_the_learned_potential": {"lattice_angstrom": [[5.035, 0.0, 0.0], [0.0, 7.553, 0.0], [0.178, 0.694, 40.773]], "species": ["Ir", "Ir", "Ir", "Ir", "Si", "Si", "Ir", "Ir", "Ir", "Ir", "Si", "Si", "F", "F", "F", "F", "F", "F", "C", "C", "C", "C", "C", "C", "C", "C", "C", "C", "C", "C", "C", "C", "C", "C", "C", "C", "C", "C", "C", "C", "C", "C", "C", "C", "C", "C", "C", "C", "C", "C", "C", "C", "C", "C", "C", "C", "C", "C", "C", "C", "C", "C", "C", "C", "C", "C", "C", "C", "C", "C", "C", "C", "C", "C", "C", "C", "C", "C", "C", "C", "C", "C", "C", "C", "C", "C", "C", "C", "C", "C", "C", "C", "C", "C", "C", "C", "C", "C", "C", "C", "C", "C", "C", "C", "C", "C", "C", "C", "C", "C", "C", "C", "C", "C", "C", "C", "C", "C", "C", "C", "C", "C", "C", "C", "C", "C", "C", "C", "C", "C", "C", "C", "C", "C", "C", "C", "C", "C", "F", "F", "F", "F", "F", "F", "Si", "Si", "Ir", "Ir", "Ir", "Ir", "Si", "Si", "Ir", "Ir", "Ir", "Ir", "Si", "Ir", "Si", "Ir", "Ir", "Ir", "Ir", "Ir", "Si", "Si", "Ir", "Ir", "Si", "Ir", "Si", "Ir", "Ir", "Ir", "Ir", "Ir", "Si", "Si", "Ir", "Ir"], "cartesian_positions_angstrom": [[2.056, 2.988, -15.659], [4.576, 0.264, -15.655], [2.769, 5.736, -15.622], [0.25, 5.067, -15.625], [1.914, 0.468, -15.594], [4.426, 2.782, -15.6], [1.17, 6.731, -13.632], [3.693, 4.071, -13.633], [2.945, 1.27, -13.612], [0.428, 1.979, -13.619], [1.292, 4.204, -13.517], [3.804, 6.598, -13.515], [1.24, 1.26, -10.103], [3.785, 1.264, -10.087], [1.249, 3.781, -10.081], [1.244, 6.302, -10.091], [3.794, 6.294, -10.092], [3.806, 3.789, -10.095], [1.704, 1.259, -8.831], [3.324, 1.26, -8.814], [1.707, 6.3, -8.817], [1.712, 3.776, -8.81], [3.327, 6.292, -8.819], [3.333, 3.78, -8.827], [3.693, -0.001, -8.018], [1.336, 0.005, -8.02], [1.341, 2.514, -8.02], [1.343, 5.039, -8.018], [3.694, 2.523, -8.021], [3.696, 5.035, -8.02], [5.033, 7.553, -7.205], [-0.001, 2.52, -7.206], [0.001, 5.036, -7.207], [2.517, 2.518, -7.036], [2.514, 0.002, -7.034], [2.521, 5.038, -7.034], [-0.002, 6.295, -6.277], [5.034, 3.779, -6.277], [5.035, 1.259, -6.278], [2.518, 6.296, -6.176], [2.519, 3.777, -6.178], [2.513, 1.262, -6.177], [1.245, 3.777, -5.339], [1.245, 6.294, -5.339], [3.789, 6.295, -5.337], [3.79, 3.777, -5.336], [1.242, 1.259, -5.336], [3.788, 1.259, -5.34], [1.246, 2.518, -4.45], [1.247, 5.036, -4.449], [3.789, 2.516, -4.45], [3.789, 5.036, -4.448], [3.79, 7.554, -4.45], [1.246, 0.0, -4.45], [2.518, 0.0, -3.561], [2.518, 2.518, -3.561], [2.518, 5.036, -3.561], [0.0, 0.0, -3.561], [0.0, 2.518, -3.561], [0.0, 5.036, -3.561], [2.518, 1.259, -2.67], [2.518, 3.777, -2.67], [2.518, 6.294, -2.67], [0.0, 1.259, -2.67], [0.0, 3.777, -2.67], [5.036, 6.294, -2.67], [3.777, 6.294, -1.78], [3.777, 1.259, -1.78], [3.777, 3.777, -1.78], [1.259, 6.294, -1.78], [1.259, 1.259, -1.78], [1.259, 3.777, -1.78], [3.777, 7.553, -0.89], [3.777, 2.518, -0.89], [3.777, 5.036, -0.89], [1.259, 7.553, -0.89], [1.259, 2.518, -0.89], [1.259, 5.036, -0.89], [0.0, 5.036, 0.0], [0.0, 0.0, 0.0], [0.0, 2.518, 0.0], [2.518, 5.036, 0.0], [2.518, 0.0, 0.0], [2.518, 2.518, 0.0], [0.0, 6.294, 0.89], [0.0, 1.259, 0.89], [0.0, 3.777, 0.89], [2.518, 6.294, 0.89], [2.518, 1.259, 0.89], [2.518, 3.777, 0.89], [1.259, 3.777, 1.78], [1.259, 6.294, 1.78], [1.259, 1.259, 1.78], [3.777, 3.777, 1.78], [3.777, 6.294, 1.78], [3.777, 1.259, 1.78], [1.259, 5.036, 2.67], [1.259, 7.553, 2.67], [1.259, 2.518, 2.67], [3.777, 5.036, 2.67], [3.777, 7.553, 2.67], [3.777, 2.518, 2.67], [2.518, 2.518, 3.561], [2.518, 5.036, 3.561], [2.518, 0.0, 3.561], [5.036, 2.518, 3.561], [5.036, 5.036, 3.561], [5.036, 0.0, 3.561], [2.508, 3.777, 4.45], [0.009, 3.777, 4.45], [2.508, 1.259, 4.448], [0.009, 1.258, 4.45], [2.507, 6.294, 4.449], [0.009, 6.294, 4.448], [3.776, 3.777, 5.292], [3.776, 6.295, 5.292], [3.775, 1.26, 5.291], [1.259, 3.777, 5.388], [1.259, 1.257, 5.386], [1.258, 6.294, 5.387], [3.775, 7.555, 6.148], [3.774, 5.036, 6.148], [3.777, 2.518, 6.148], [1.259, 2.516, 6.314], [1.258, 7.553, 6.316], [1.258, 5.034, 6.314], [2.599, 2.52, 7.13], [2.598, 7.552, 7.132], [4.954, 2.519, 7.13], [4.952, 7.555, 7.129], [4.953, 5.035, 7.126], [2.597, 5.036, 7.13], [2.969, 1.26, 7.928], [4.591, 1.26, 7.933], [4.586, 3.777, 7.931], [2.965, 3.779, 7.931], [4.587, 6.293, 7.928], [2.966, 6.293, 7.935], [0.028, 1.264, 9.199], [0.012, 3.776, 9.204], [2.502, 3.783, 9.202], [2.513, 1.265, 9.202], [0.019, 6.296, 9.197], [2.505, 6.296, 9.207], [4.642, 3.51, 12.792], [2.132, 1.116, 12.794], [0.468, 5.735, 12.892], [2.985, 6.446, 12.895], [2.246, 3.639, 12.905], [4.772, 0.992, 12.908], [1.509, 4.938, 14.866], [4.027, 7.254, 14.868], [3.174, 1.987, 14.9], [0.655, 2.652, 14.902], [3.878, 4.728, 14.935], [1.364, 7.465, 14.943], [4.62, 3.463, 16.95], [0.431, 5.738, 16.926], [2.107, 1.171, 16.952], [2.949, 6.451, 16.93], [4.766, 0.995, 16.956], [2.247, 3.641, 16.956], [0.654, 2.677, 19.003], [3.173, 1.965, 19.004], [1.502, 4.954, 18.992], [4.021, 7.239, 18.994], [3.863, 4.772, 18.995], [1.346, 7.422, 18.996], [4.613, 3.463, 21.055], [0.428, 5.74, 21.047], [2.099, 1.171, 21.057], [2.945, 6.451, 21.048], [4.774, 0.994, 21.058], [2.253, 3.642, 21.058], [0.65, 2.676, 23.116], [3.17, 1.964, 23.117], [1.495, 4.952, 23.099], [4.016, 7.239, 23.1], [3.868, 4.771, 23.099], [1.354, 7.423, 23.101]]}, "structure_relaxed_in_r2scan": {"lattice_angstrom": [[5.035, 0.0, 0.0], [0.0, 7.553, 0.0], [0.164, 0.693, 40.806]], "species": ["Ir", "Ir", "Ir", "Ir", "Si", "Si", "Ir", "Ir", "Ir", "Ir", "Si", "Si", "F", "F", "F", "F", "F", "F", "C", "C", "C", "C", "C", "C", "C", "C", "C", "C", "C", "C", "C", "C", "C", "C", "C", "C", "C", "C", "C", "C", "C", "C", "C", "C", "C", "C", "C", "C", "C", "C", "C", "C", "C", "C", "C", "C", "C", "C", "C", "C", "C", "C", "C", "C", "C", "C", "C", "C", "C", "C", "C", "C", "C", "C", "C", "C", "C", "C", "C", "C", "C", "C", "C", "C", "C", "C", "C", "C", "C", "C", "C", "C", "C", "C", "C", "C", "C", "C", "C", "C", "C", "C", "C", "C", "C", "C", "C", "C", "C", "C", "C", "C", "C", "C", "C", "C", "C", "C", "C", "C", "C", "C", "C", "C", "C", "C", "C", "C", "C", "C", "C", "C", "C", "C", "C", "C", "C", "C", "F", "F", "F", "F", "F", "F", "Si", "Si", "Ir", "Ir", "Ir", "Ir", "Si", "Si", "Ir", "Ir", "Ir", "Ir", "Si", "Ir", "Si", "Ir", "Ir", "Ir", "Ir", "Ir", "Si", "Si", "Ir", "Ir", "Si", "Ir", "Si", "Ir", "Ir", "Ir", "Ir", "Ir", "Si", "Si", "Ir", "Ir"], "cartesian_positions_angstrom": [[2.09, 2.967, -15.679], [4.608, 0.285, -15.678], [2.777, 5.75, -15.654], [0.259, 5.055, -15.654], [1.925, 0.477, -15.609], [4.443, 2.775, -15.61], [1.154, 6.664, -13.652], [3.674, 4.14, -13.652], [2.922, 1.268, -13.616], [0.405, 1.983, -13.617], [1.287, 4.164, -13.534], [3.803, 6.64, -13.532], [1.254, 1.257, -10.1], [3.774, 1.251, -10.1], [1.253, 3.772, -10.094], [1.249, 6.297, -10.097], [3.791, 6.292, -10.094], [3.781, 3.766, -10.094], [1.707, 1.257, -8.832], [3.324, 1.256, -8.834], [1.709, 6.292, -8.831], [1.708, 3.776, -8.828], [3.328, 6.295, -8.831], [3.326, 3.775, -8.828], [3.697, 0.0, -8.02], [1.337, -0.003, -8.021], [1.338, 2.517, -8.021], [1.337, 5.034, -8.021], [3.697, 2.514, -8.022], [3.696, 5.037, -8.021], [5.034, 7.552, -7.206], [-0.0, 2.519, -7.207], [-0.001, 5.036, -7.208], [2.517, 2.519, -7.037], [2.518, -0.004, -7.038], [2.517, 5.036, -7.038], [0.001, 6.294, -6.282], [5.036, 3.778, -6.283], [5.039, 1.26, -6.284], [2.52, 6.293, -6.179], [2.518, 3.777, -6.18], [2.522, 1.257, -6.185], [1.246, 3.776, -5.339], [1.247, 6.296, -5.341], [3.792, 6.295, -5.341], [3.79, 3.777, -5.34], [1.249, 1.258, -5.343], [3.794, 1.258, -5.342], [1.246, 2.515, -4.452], [1.246, 5.037, -4.451], [3.789, 2.517, -4.452], [3.79, 5.036, -4.451], [3.789, 7.553, -4.451], [1.246, 0.002, -4.451], [2.518, 0.0, -3.561], [2.518, 2.518, -3.561], [2.518, 5.036, -3.561], [0.0, 0.0, -3.561], [0.0, 2.518, -3.561], [0.0, 5.036, -3.561], [2.518, 1.259, -2.67], [2.518, 3.777, -2.67], [2.518, 6.294, -2.67], [0.0, 1.259, -2.67], [0.0, 3.777, -2.67], [5.036, 6.294, -2.67], [3.777, 6.294, -1.78], [3.777, 1.259, -1.78], [3.777, 3.777, -1.78], [1.259, 6.294, -1.78], [1.259, 1.259, -1.78], [1.259, 3.777, -1.78], [3.777, 7.553, -0.89], [3.777, 2.518, -0.89], [3.777, 5.036, -0.89], [1.259, 7.553, -0.89], [1.259, 2.518, -0.89], [1.259, 5.036, -0.89], [0.0, 5.036, 0.0], [0.0, 0.0, 0.0], [0.0, 2.518, 0.0], [2.518, 5.036, 0.0], [2.518, 0.0, 0.0], [2.518, 2.518, 0.0], [0.0, 6.294, 0.89], [0.0, 1.259, 0.89], [0.0, 3.777, 0.89], [2.518, 6.294, 0.89], [2.518, 1.259, 0.89], [2.518, 3.777, 0.89], [1.259, 3.777, 1.78], [1.259, 6.294, 1.78], [1.259, 1.259, 1.78], [3.777, 3.777, 1.78], [3.777, 6.294, 1.78], [3.777, 1.259, 1.78], [1.259, 5.036, 2.67], [1.259, 7.553, 2.67], [1.259, 2.518, 2.67], [3.777, 5.036, 2.67], [3.777, 7.553, 2.67], [3.777, 2.518, 2.67], [2.518, 2.518, 3.561], [2.518, 5.036, 3.561], [2.518, 0.0, 3.561], [5.036, 2.518, 3.561], [5.036, 5.036, 3.561], [5.036, 0.0, 3.561], [2.508, 3.777, 4.454], [0.009, 3.776, 4.454], [2.509, 1.259, 4.454], [0.01, 1.258, 4.454], [2.509, 6.294, 4.453], [0.01, 6.294, 4.453], [3.776, 3.775, 5.295], [3.777, 6.293, 5.294], [3.777, 1.257, 5.296], [1.259, 3.777, 5.392], [1.259, 1.259, 5.392], [1.259, 6.294, 5.391], [3.778, 7.552, 6.15], [3.776, 5.035, 6.149], [3.777, 2.517, 6.149], [1.257, 2.516, 6.317], [1.258, 7.553, 6.317], [1.255, 5.035, 6.316], [2.596, 2.52, 7.132], [2.597, 7.548, 7.132], [4.955, 2.516, 7.134], [4.956, 7.552, 7.135], [4.954, 5.034, 7.136], [2.595, 5.032, 7.132], [2.969, 1.258, 7.931], [4.589, 1.257, 7.943], [4.586, 3.774, 7.941], [2.967, 3.777, 7.941], [4.585, 6.294, 7.943], [2.968, 6.29, 7.938], [0.008, 1.253, 9.21], [0.005, 3.771, 9.206], [2.515, 3.775, 9.208], [2.517, 1.258, 9.198], [0.006, 6.292, 9.207], [2.514, 6.289, 9.203], [4.66, 3.556, 12.782], [2.144, 1.078, 12.783], [0.506, 5.736, 12.868], [3.024, 6.451, 12.869], [2.273, 3.577, 12.903], [4.792, 1.056, 12.905], [1.504, 4.945, 14.861], [4.022, 7.244, 14.862], [3.17, 1.97, 14.906], [0.652, 2.666, 14.907], [3.856, 4.752, 14.93], [1.339, 7.436, 14.932], [4.608, 3.447, 16.947], [0.42, 5.715, 16.931], [2.091, 1.189, 16.947], [2.939, 6.473, 16.932], [4.774, 0.993, 16.957], [2.257, 3.643, 16.958], [0.657, 2.684, 19.004], [3.175, 1.952, 19.004], [1.505, 4.959, 19.003], [4.023, 7.231, 19.004], [3.856, 4.777, 18.994], [1.338, 7.412, 18.994], [4.606, 3.454, 21.055], [0.418, 5.729, 21.055], [2.089, 1.182, 21.055], [2.936, 6.46, 21.055], [4.774, 1.0, 21.064], [2.256, 3.636, 21.064], [0.656, 2.697, 23.126], [3.173, 1.939, 23.126], [1.503, 4.966, 23.112], [4.02, 7.224, 23.112], [3.855, 4.769, 23.101], [1.337, 7.42, 23.102]]}}], "notes_on_the_results": {"notes": ["the search could add or remove atoms at the chemical potentials given, as if from a reservoir, and the interface energy includes what that gained; had the two crystals been their only source, with pure elements left over, the same cells would give −1.97 J/m², or less if those elements reacted in turn"]}, "run_times": ["structure search with the learned potential PET-MAD, 2 runs (180 to 186 atoms): 1,313 to 1,485 s each on 16 vCPUs (AMD EPYC).", "r²SCAN relaxation in our DFT code, 2 runs (180 to 186 atoms): 224 to 516 s each on 16 vCPUs (AMD EPYC).", "r²SCAN single point in our DFT code, 2 runs (180 to 186 atoms): 549 to 600 s each on 16 vCPUs (AMD EPYC)."]}